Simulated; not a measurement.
{"formula": "TaCu2Au3", "space_group": "P4/mmm", "property": "orbital make-up of the electronic states", "method": {"name": "r²SCAN, with Löwdin's projections of the states", "program": "our DFT code", "known_error": "In our tests on 61 crystals, our DFT code and VASP agreed within 0.05 eV on a centre and 1 point on a share nine times in ten, but another choice of orbitals often changes a share by 10 to 60% of itself, and typically moves a centre by 0.1 eV, or by 0.3 for an early metal's d and 0.7 for a metal's p."}, "notes": ["Our DFT code projects the states on free atoms' orbitals, made orthogonal by Löwdin's method, and our own script averages over energy, so counts and shares are approximate.", "A shell's centre is the mean energy of the middle 80% of its filled states, over all its element's atoms, and its marks are the means around their 10% and 90% points. Its count includes its share of the bonds, so a formally empty shell has one too.", "Energies are from the Fermi level, and states are counted down to −12 eV, or −17 for Ta 5d. A shell may have gaps between its marks, so its centre is a mean and needn't be a level. Weight in a distant band can pull a mark far out, and the centre too.", "Densities of states are of both spins, and are converged to about 5%, except beside narrow peaks and in dips. Those at the Fermi level are averaged over about 0.1 eV, so beside a steep edge they take in its tail.", "The rest of the states lies in shells that aren't named, such as most elements' outer s, or in no orbital, as between the atoms. Most metals' empty p shells aren't projected on, so their neighbours' counts and shares take in part of that weight.", "These states are calculated without spin–orbit coupling, which would split Au 5d and Ta 5d."], "structure": {"cell": {"a": 2.927, "c": 10.813}, "sites": [["Ta", "1a", 0, 0, 0], ["Cu", "2g", 0, 0, 0.3442], ["Au", "1d", 0.5, 0.5, 0.5], ["Au", "2h", 0.5, 0.5, 0.184]], "relaxed_in": "r²SCAN", "starting_structure": "a calculated one from the Alexandria database"}, "values": {"filled_shells": {"Ta 5d": {"electrons_per_atom": 4.1, "centre_eV": -2.55, "lower_mark_eV": -6.5, "upper_mark_eV": -0.4}, "Cu 3d": {"electrons_per_atom": 9.8, "centre_eV": -2.56, "lower_mark_eV": -4.5, "upper_mark_eV": -1.8}, "Au 5d": {"electrons_per_atom": 9.7, "centre_eV": -5.14, "lower_mark_eV": -6.7, "upper_mark_eV": -2.7}}, "states_at_the_fermi_level_per_eV_per_atom": 0.49, "mean_states_per_eV_per_atom_in_ranges_from_the_fermi_level": {"−1.5 to 0 eV": 0.49, "−0.3 to 0 eV": 0.46, "0 to 0.3 eV": 0.46, "0 to 1.5 eV": 0.38}, "shares_at_the_fermi_level_percent": {"Ta 5d": 42, "Au 5d": 14, "Cu 3d": 8, "the rest": 37}, "states_at_the_fermi_level_per_eV_per_atom_of_its_element": {"Ta 5d": 1.24, "Cu 3d": 0.11, "Au 5d": 0.14}}, "ground_state": {"method": "r²SCAN", "program": "our DFT code", "energy_above_hull_meV_per_atom": 39, "magnetic_order": "none"}, "notes_on_the_results": {"notes": ["Within 1.5 eV of the Fermi level the density of states, per eV and atom and averaged over about 0.1 eV, is highest (0.60) at the lower end of that range. Within 1.5 eV of the Fermi level it is lowest (0.32) at +1.25 eV."]}, "run_times": {"this_property": ["Our DFT code, r²SCAN single point with density of states (6 atoms, 576 k-points, 2,904-point k-mesh for the density of states): 38 s on 4 vCPUs (AMD EPYC)."]}}